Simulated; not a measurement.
{"formula": "Li2BaPaF8", "space_group": "I-4", "property": "refractive index and optical absorption", "method": {"name": "r²SCAN by independent particles, moved to HSE06's gap, without excitons, local fields, phonons or spin–orbit coupling", "program": "dft", "known_error": "We have no test on magnets, and in our tests on 54 other crystals with direct gaps over 1.2 eV, it missed the refractive index measured below the gap by 3% on average."}, "notes": ["Spin–orbit coupling, which is left out, splits a partly filled f shell, and may change the gap and this spectrum markedly.", "The onsets share the error of HSE06's gap. We have no test on such magnets, and in our tests on four magnetic dioxides of actinides HSE06 missed the measured gap by 0.3 eV on average.", "The remaining notes are on the crystal's structure and ground state.", "Few compounds of Pa have been made, so a missing competing phase is likelier than usual.", "A partly filled 5f shell has several states in r²SCAN, and a calculation can end in one that is up to 0.1 eV per atom above the lowest, with another gap and another ranking of the magnetic orders.", "r²SCAN puts the filled 5f levels of protactinium too high and the empty ones too low, so the real gap may be much wider than r²SCAN's, as it was by 1.5 to 2 eV in our tests of three dioxides.", "With spin–orbit coupling a gap in r²SCAN is usually too narrow, so it needn't be nearer the real one than the gap without.", "r²SCAN can choose the wrong magnetic order, or give one to a crystal that really has none."], "caution": "Some of these results are doubtful; see the notes after them.", "structure": {"cell": {"a": 5.344, "c": 11.997}, "sites": [["Li", "2a", 0, 0, 0], ["Li", "2c", 0, 0.5, 0.25], ["Ba", "2b", 0, 0, 0.5], ["Pa", "2d", 0, 0.5, 0.75], ["F", "8g", 0.1178, 0.2705, 0.9105], ["F", "8g", 0.162, 0.7817, 0.3115]], "relaxed_in": "r²SCAN", "starting_structure": "a calculated one from the Alexandria database"}, "values": {"refractive_index_at_long_wavelengths": 1.49, "electronic_permittivity": 2.22, "refractive_index_at_589_nm": 1.5, "refractive_index_at_589_nm_by_polarisation": {"across c": 1.49, "along c": 1.51}, "birefringence_at_long_wavelengths": 0.019, "birefringence_at_589_nm": 0.02, "abbe_number": 86, "onset_of_direct_absorption_at_1_per_μm_eV": 4.02, "onset_above_band_gap_eV": 0.66, "onset_of_direct_absorption_at_10_per_μm_eV": 6.1, "direct_absorption_at_589_nm_per_μm": 0, "efficiency_of_an_ideal_solar_cell_0.5_μm_thick_by_direct_absorption_percent": 0.2}, "ground_state": {"method": "r²SCAN", "program": "dft", "energy_above_hull_meV_per_atom": 24, "magnetic_order": "ferromagnetic", "kind_of_order_is_decided_in_this_method": false}, "notes_on_the_results": {"notes": ["Every transition is moved up by 2.33 eV, which makes the least direct gap 3.36 eV, as in HSE06. That is also its band gap.", "The transition across r²SCAN's least direct gap, at Γ, is forbidden or nearly so: its Kane energy 2|p|²/m is under 0.01 eV. No transition at that point up to 3.0 eV higher has a mean Kane energy of 1 eV.", "Direct absorption that is under 1 per μm, but can still matter in a thick piece, begins at the least direct gap of 3.36 eV.", "Some polarisation reaches 1 per μm at 3.56 eV, and each has done so by 6.03 eV. But they don't all reach it at once until 8.63 eV. By axis, it is first reached at 3.56 eV across c and 6.03 eV along c.", "Up to 10 eV, the mean ε₂, smoothed by 0.1 eV, has peaks of 0.39 at 6.2 eV and 1.1 at 9.7 eV.", "The shift exceeds the gap that it corrects, so the strength of the absorption near the edge is uncertain. Where that absorption is strong, the index is uncertain too, even at long wavelengths. In a magnet one shift for all transitions is crude, and those within an ion's own shell, which colour many such crystals, are missing. With Pa, spin–orbit coupling could lower the edge by anything from almost nothing to about 1.2 eV, and no value from this spectrum is corrected for that. If p, d or f levels of Pa form a band edge, spin–orbit coupling mixes them, which can brighten a weak or forbidden transition, though not one that parity forbids, and can shrink the spread between polarisations. r²SCAN misplaces the f levels of Pa, so the transitions from or to them are unreliable.", "The remaining notes are on the crystal's structure and ground state.", "The ground state's moments on protactinium are the spins alone, without the orbital moments that spin–orbit coupling brings. The real moments on protactinium, and their order, may be quite different, or they may vanish.", "The magnetic order is undecided, since the lowest states are too close to rank with confidence."]}, "run_times": {"this_property": ["HSE06 single point, 2 runs (12 atoms, 4×4×4 k-mesh, spin-polarised): 57 to 83 s each on 16 vCPUs (Intel Xeon).", "PBEsol+U single point, 2 runs (12 atoms, 16 k-points, spin-polarised): 9 s each on 4 vCPUs (Intel Xeon).", "PBEsol+U search for the lowest filling of the orbitals (12 atoms, 16 k-points, spin-polarised, light settings): 24 s on 4 vCPUs (Intel Xeon).", "r²SCAN single point with independent-particle optics, 2 runs (12 atoms, 256 k-points, spin-polarised): 21 s (1 k-point for the optics, 34 empty bands) and 2.6 min (54 empty bands, k·p interpolation between the k-points) on 16 vCPUs (Intel Xeon).", "Together these used 87 vCPU-minutes."]}}